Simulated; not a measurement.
{"material": "amorphous Hf₅₁Al₃₃Ta₁₆ oxide", "family": "amorphous high-κ oxides", "design": {"base": "Hf", "second": "Al", "second_percent": 33, "third": "Ta", "third_percent": 16, "fourth": null, "fourth_percent": 0, "nitrogen": 0}, "nominal_atomic_percent": {"Al": 11.32, "Hf": 17.5, "O": 65.69, "Ta": 5.49}, "method": "One cell of this glass, which learned potentials quenched from the melt and DFT then relaxed. One cell's values scatter about the glass's. Springs kept the hot anions from pairing. So fast a quench leaves more disorder than a real glass has, and the composition may really crystallise or unmix. VASP then calculated the cells in r²SCAN+rVV10 at one k-point, without spin. A cell counts as relaxed if no force is over 0.15 eV/Å. A learned potential proposes how the ions follow a strain or a field, and directions in which it slides are pinned. That can leave one cell's modulus a fifth too high. The moduli are Voigt's averages, an upper bound. Neighbours are counted within 1.32 times the cation's usual distance to its three nearest anions, and their means are over the cations. The mean bond length averages each kind of bond's median. The formation energy is from the elements' crystals and molecules, whose runs had their own cutoff and k-meshes, with no correction. The electrons' responses are plain r²SCAN's. The spectrum is of independent electrons on a finer mesh, with the empty bands raised by HSE06's shift. Tauc's line is fitted where α is 30,000 to 200,000 per cm, and no gap is given where it ends well below the cells' lowest transitions. The index is at 633 nm, from ε∞ in a finite field, with that spectrum's dispersion.", "check_against_measurements": {"summary": "Against measurements on dense films and bulk glasses of oxides and oxynitrides, this method's mean error, and its root-mean-square error in a change, were: density 1% low and 5% (45 cases); Young's modulus 18% low and 21% (29 cases); index 1% high and 3% (34 cases); dielectric constant κ 3% low and 37% (76 cases); Tauc gap 13% low and 23% (31 cases, and 1 with no value). Over amorphous materials of all sorts, they were 1% high and 2% for 50 bond lengths, and 1% high and 13% for 53 coordination numbers. No formation energy or thermal conductivity was compared.", "properties": {"density": {"bar": "met", "least_change_taken_as_resolved": "12%"}, "Young's modulus": {"bar": "missed, with an error in a change of 21% (23% among films), against a bar of 11% and 64% for predicting no change", "least_change_taken_as_resolved": "26%"}, "refractive index": {"bar": "missed, with an error in a change of 4.1% among films, against a bar of 3.5% and 19% for predicting no change", "least_change_taken_as_resolved": "7%"}, "dielectric constant κ": {"bar": "missed, with an error in a change of 37% (45% among films), against a bar of 15% and 90% for predicting no change", "least_change_taken_as_resolved": "57%"}, "Tauc gap": {"bar": "missed, with an error in a change of 23%, against a bar of 9% and 39% for predicting no change", "least_change_taken_as_resolved": "26%"}, "mean bond length": {"bar": "missed, with an error in a change of 2.7% among films, against a bar of 2% and 22% for predicting no change", "least_change_taken_as_resolved": "4%"}, "mean coordination number": {"bar": "missed, with an error in a change of 13% (15% among films), against a bar of 10% and 69% for predicting no change", "least_change_taken_as_resolved": "17%"}}}, "atoms_in_the_cell": {"Al": 10, "Hf": 17, "O": 64, "Ta": 6}, "density_g_per_cm3": 7.641, "youngs_modulus_gpa": 135.817, "mean_coordination": 5.879, "mean_bond_length_angstrom": 2.017, "formation_energy_ev_per_atom": -3.441, "bulk_modulus_gpa": 118.541, "shear_modulus_gpa": 51.877, "failures": [], "structure_from_the_learned_potential": {"cubic_cell_side_angstrom": 10.588, "positions_angstrom": {"Al": [[2.627, 4.406, 8.668], [5.026, 7.682, 2.374], [8.038, 0.751, 10.53], [6.42, 0.116, 8.02], [0.968, 5.583, 6.104], [3.279, 2.242, 0.158], [4.478, 8.446, 8.019], [5.026, 10.257, 0.113], [8.402, 6.153, 5.012], [9.854, 8.639, 5.478]], "Hf": [[5.114, 2.7, 7.972], [2.841, 5.603, 3.253], [8.255, 3.664, 2.394], [7.752, 6.748, 1.35], [0.82, 8.297, 8.067], [4.708, 3.075, 2.979], [2.73, 10.574, 2.369], [9.921, 1.244, 4.147], [6.666, 10.164, 2.806], [4.945, 5.316, 6.011], [2.714, 7.708, 10.492], [6.241, 8.092, 5.707], [4.847, 5.252, 0.536], [4.515, 0.553, 5.203], [10.233, 5.678, 9.479], [10.298, 9.707, 1.746], [10.537, 6.907, 3.113]], "O": [[3.32, 5.769, 9.859], [10.187, 2.925, 2.67], [6.62, 6.086, 5.164], [9.016, 4.306, 8.501], [4.495, 7.423, 4.215], [5.939, 1.13, 6.675], [10.192, 8.815, 3.691], [4.602, 3.157, 0.946], [3.193, 1.843, 3.939], [1.661, 4.087, 7.055], [9.524, 8.756, 7.391], [3.62, 2.032, 6.477], [1.578, 2.159, 0.664], [4.105, 4.481, 7.579], [1.017, 5.658, 1.954], [1.875, 7.435, 3.638], [4.675, 9.393, 1.947], [7.074, 4.795, 1.153], [3.86, 4.201, 4.651], [5.041, 7.019, 7.056], [3.964, 9.339, 6.403], [3.358, 2.835, 9.149], [1.351, 4.599, 4.587], [1.133, 8.665, 6.006], [6.089, 9.823, 4.748], [2.749, 8.007, 8.356], [4.79, 5.165, 2.598], [0.808, 0.467, 2.837], [6.202, 9.043, 7.611], [9.518, 7.77, 1.497], [8.196, 7.931, 5.354], [5.378, 1.082, 3.323], [5.313, 0.781, 9.209], [10.282, 6.636, 5.127], [5.845, 7.009, 0.775], [3.697, 0.675, 0.728], [6.715, 10.459, 0.72], [4.393, 8.836, 9.833], [9.532, 1.993, 7.363], [2.676, 6.381, 5.878], [0.872, 1.855, 5.301], [8.886, 4.825, 6.048], [7.897, 2.451, 0.517], [7.202, 2.683, 8.503], [3.147, 9.848, 4.164], [8.598, 0.243, 2.846], [9.59, 4.393, 0.621], [8.539, 2.451, 4.974], [1.727, 9.192, 1.225], [1.18, 4.423, 9.922], [6.83, 8.095, 2.741], [5.904, 4.493, 9.503], [3.492, 6.908, 1.609], [8.308, 6.225, 10.019], [0.695, 10.359, 8.411], [0.724, 7.445, 9.948], [6.275, 3.765, 6.461], [8.036, 0.202, 8.769], [0.375, 6.286, 7.668], [8.676, 5.706, 3.156], [6.646, 3.295, 3.328], [9.59, 0.079, 0.251], [2.537, 3.847, 2.263], [9.591, 10.486, 5.692]], "Ta": [[8.189, 3.262, 6.689], [0.818, 3.734, 1.295], [7.704, 4.035, 9.89], [2.254, 3.018, 5.46], [9.656, 0.148, 7.654], [2.817, 8.19, 5.221]]}}, "structure_relaxed_by_dft": {"cubic_cell_side_angstrom": 10.557, "positions_angstrom": {"Al": [[2.602, 4.39, 8.636], [5.017, 7.65, 2.366], [8.02, 0.764, 10.497], [6.412, 0.124, 7.987], [0.931, 5.539, 6.079], [3.272, 2.228, 0.146], [4.472, 8.437, 8.002], [5.02, 10.223, 0.117], [8.388, 6.137, 5.003], [9.837, 8.626, 5.469]], "Hf": [[5.094, 2.699, 7.946], [2.825, 5.596, 3.261], [8.225, 3.655, 2.397], [7.732, 6.724, 1.348], [0.815, 8.274, 8.055], [4.67, 3.062, 2.96], [2.733, 0.03, 2.379], [9.886, 1.219, 4.137], [6.641, 10.131, 2.794], [4.91, 5.307, 5.978], [2.706, 7.693, 10.469], [6.236, 8.07, 5.688], [4.825, 5.234, 0.537], [4.508, 0.546, 5.194], [10.192, 5.66, 9.461], [10.287, 9.689, 1.719], [10.507, 6.904, 3.102]], "O": [[3.286, 5.743, 9.831], [10.15, 2.901, 2.659], [6.612, 6.064, 5.169], [8.988, 4.294, 8.47], [4.494, 7.394, 4.21], [5.952, 1.14, 6.64], [10.163, 8.815, 3.679], [4.593, 3.147, 0.928], [3.144, 1.822, 3.907], [1.63, 4.059, 7.038], [9.496, 8.727, 7.392], [3.622, 2.018, 6.454], [1.59, 2.133, 0.693], [4.072, 4.473, 7.544], [1.014, 5.642, 1.955], [1.871, 7.433, 3.629], [4.677, 9.362, 1.94], [7.033, 4.78, 1.155], [3.839, 4.162, 4.628], [4.987, 7.017, 7.01], [3.954, 9.347, 6.401], [3.333, 2.819, 9.11], [1.321, 4.554, 4.562], [1.132, 8.634, 5.994], [6.089, 9.806, 4.741], [2.748, 7.991, 8.324], [4.785, 5.154, 2.603], [0.806, 0.468, 2.834], [6.193, 9.019, 7.583], [9.494, 7.759, 1.479], [8.187, 7.915, 5.342], [5.327, 1.065, 3.295], [5.291, 0.779, 9.171], [10.259, 6.629, 5.11], [5.828, 6.992, 0.772], [3.707, 0.675, 0.729], [6.704, 10.431, 0.712], [4.393, 8.802, 9.809], [9.512, 1.995, 7.351], [2.661, 6.315, 5.807], [0.864, 1.813, 5.304], [8.902, 4.81, 6.023], [7.88, 2.455, 0.517], [7.189, 2.662, 8.48], [3.149, 9.796, 4.151], [8.57, 0.24, 2.818], [9.549, 4.412, 0.639], [8.506, 2.449, 4.947], [1.738, 9.175, 1.216], [1.16, 4.386, 9.896], [6.815, 8.061, 2.752], [5.864, 4.483, 9.46], [3.48, 6.884, 1.611], [8.258, 6.19, 9.979], [0.734, 10.329, 8.386], [0.718, 7.416, 9.926], [6.254, 3.774, 6.455], [8.01, 0.196, 8.754], [0.381, 6.26, 7.646], [8.644, 5.699, 3.151], [6.612, 3.267, 3.312], [9.587, 0.116, 0.228], [2.551, 3.851, 2.241], [9.556, 10.456, 5.694]], "Ta": [[8.167, 3.254, 6.67], [0.811, 3.718, 1.297], [7.667, 4.037, 9.862], [2.238, 2.994, 5.444], [9.645, 0.152, 7.659], [2.826, 8.167, 5.223]]}}, "run_times": ["melt and quench on the learned potential PET-MAD-S 1.6 (with VASP's single points, to correct its pressure), 6 runs (96 to 102 atoms): 4,691 to 6,670 s each on 4 vCPUs (AMD EPYC).", "r²SCAN+rVV10 relaxation in VASP, 6 runs (96 to 102 atoms): 321 to 570 s each on 16 vCPUs (AMD EPYC, Intel Xeon).", "r²SCAN response to a field in VASP, 4 runs (96 to 102 atoms): 928 to 1,344 s each on 16 vCPUs (AMD EPYC, Intel Xeon).", "r²SCAN+rVV10 force constants in VASP, 4 runs (96 to 102 atoms): 409 to 651 s each on 16 vCPUs (AMD EPYC, Intel Xeon).", "r²SCAN+rVV10 elastic constants in VASP, 6 runs (96 to 102 atoms): 895 to 1,391 s each on 16 vCPUs (AMD EPYC, Intel Xeon).", "HSE06 levels in VASP, 4 runs (96 to 102 atoms): 166 to 297 s each on 16 vCPUs (AMD EPYC, Intel Xeon).", "r²SCAN optical spectrum in VASP, 4 runs (96 to 102 atoms): 485 to 657 s each on 16 vCPUs (AMD EPYC, Intel Xeon)."]}